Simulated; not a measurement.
{"material": "amorphous Sb₄₅Ge₆Se₄₉", "nominal_atomic_percent": {"Ge": 6.0, "Sb": 45.0, "Se": 49.0}, "how_its_cells_were_made": "A learned potential (a NEP) cooled 6 melts of about 100 atoms (starting temperature 1200 K) at 0.7 K/ps, under 0.3 GPa, and another, PET-MAD, annealed them. VASP, in r²SCAN+rVV10 without spin, then relaxed each glass's atoms and volume at 0 K. The melts were cooled under a load, which was chosen to bring six trial glasses near their measured densities. So fast a quench leaves more disorder than a real glass has, and the composition may really crystallise or unmix.", "cell": "Number 1 of 6. One cell's values scatter about the glass's.", "atoms_in_the_cell": {"Ge": 6, "Sb": 44, "Se": 48}, "structure": {"method": "A learned potential's quench, last relaxed in r²SCAN+rVV10 by our DFT code.", "cubic_cell_side_angstrom": 14.435, "positions_angstrom": {"Ge": [[11.81, 2.2, 0.13], [1.46, 4.06, 11.56], [7.34, 8.35, 10.21], [1.25, 1.01, 13.82], [13.01, 5.53, 12.97], [11.05, 7.5, 10.53]], "Sb": [[9.89, 1.95, 10.23], [0.8, 2.19, 7.14], [6.81, 13.99, 3.02], [4.11, 4.54, 9.52], [11.13, 11.79, 11.45], [6.73, 11.15, 5.38], [4.8, 0.99, 11.95], [7.19, 12.57, 11.61], [11.57, 2.48, 4.32], [13.93, 13.28, 5.65], [6.79, 2.25, 1.92], [4.59, 0.68, 6.83], [3.2, 11.35, 8.37], [5.55, 8.95, 6.89], [3.84, 7.45, 0.36], [4.26, 9.3, 12.63], [6.89, 13.33, 7.29], [8.91, 10.9, 2.65], [0.76, 11.6, 3.38], [0.12, 13.06, 9.83], [12.32, 8.64, 4.22], [6.62, 2.66, 6.15], [14.18, 9.32, 8.49], [1.76, 9.22, 1.91], [3.13, 5.71, 7.0], [9.95, 4.98, 1.52], [5.8, 8.85, 1.96], [12.72, 12.03, 1.92], [10.48, 6.04, 6.67], [11.42, 14.22, 7.44], [8.29, 0.47, 5.29], [14.33, 7.0, 1.59], [13.38, 4.46, 6.95], [7.74, 5.05, 11.34], [2.97, 1.79, 2.98], [2.03, 10.73, 13.85], [8.26, 7.65, 5.62], [9.42, 13.53, 9.79], [2.48, 7.39, 4.14], [5.58, 5.05, 0.61], [13.28, 1.09, 12.53], [9.91, 9.85, 0.09], [4.09, 12.33, 0.71], [11.22, 11.28, 4.25]], "Se": [[12.47, 9.77, 0.61], [13.24, 12.92, 12.62], [6.06, 10.15, 9.29], [13.16, 4.15, 0.5], [1.93, 5.5, 2.44], [6.73, 6.27, 9.16], [9.66, 12.26, 13.55], [10.55, 5.55, 9.28], [9.22, 13.43, 2.12], [10.43, 2.25, 7.64], [1.54, 13.3, 7.4], [5.65, 4.18, 12.6], [2.75, 3.46, 5.88], [1.66, 10.25, 10.14], [9.59, 2.96, 14.21], [1.36, 0.07, 1.59], [13.57, 4.27, 11.03], [6.82, 0.04, 13.33], [2.6, 13.96, 12.49], [5.09, 7.38, 4.08], [3.01, 9.54, 6.58], [0.14, 1.23, 4.8], [3.96, 14.25, 4.44], [12.27, 1.15, 2.2], [13.23, 8.39, 10.73], [2.32, 2.57, 9.91], [2.18, 3.26, 13.68], [5.95, 10.86, 13.9], [8.86, 10.05, 6.47], [4.28, 10.78, 2.88], [7.8, 6.34, 0.91], [0.37, 6.99, 13.47], [13.1, 0.75, 9.19], [9.59, 9.2, 9.75], [5.13, 13.53, 10.21], [9.82, 7.59, 3.56], [9.28, 3.61, 3.63], [0.16, 9.92, 5.26], [7.43, 2.66, 9.99], [10.87, 6.59, 12.78], [13.17, 4.54, 4.32], [5.51, 3.38, 3.9], [4.51, 1.52, 0.9], [7.29, 7.86, 12.45], [2.66, 6.05, 11.08], [12.76, 11.6, 8.63], [0.65, 6.32, 7.47], [11.89, 8.21, 6.78]]}}, "density": {"method": "The volume that VASP's r²SCAN+rVV10 gave after the learned potential's quench.", "known_error": "It was about 4% under the measured density in 32 chalcogenide glasses and films.", "g_per_cm3": 5.29}, "thermal_conductivity": {"method": "Calculated by the harmonic theory of Allen and Feldman, in r²SCAN+rVV10 without spin, by our plane-wave PAW DFT code. That relaxed the cell's atoms again at its volume, to 0.003 eV/Å, and found its force constants by perturbation theory, at 300 eV and Γ. They were interpolated to 4×4×4 wavevectors, with the long-ranged forces of the Born charges. A mode's diffusivity sums its couplings to the others by the heat flux, and we gave that sum's delta function a Gaussian's standard deviation of 0.34 meV, which is four spacings of the lower half of the modes. The modes have Bose–Einstein statistics, and the structure is frozen at every temperature. Anharmonicity, the long free paths of sound waves, any electrons' heat and a film's interfaces are left out.", "known_error": "It usually reads low, and it failed its check on changes. For about 35 chalcogenide glasses and films at room temperature, it gave a median of about 0.75 of the measured value, and 0.6 to 1.15 for eight in ten. Most bulk selenides read about 0.7, as did Ge₂Sb₂Te₅, the best-measured film, while one laboratory's films and two Te-rich glasses mostly read high. It followed the changes among bulk Ge–Ga–Se glasses, but among like tellurides it did worse than assuming none. Other temperatures are unchecked, and many such glasses soften or crystallise below 600 K.", "at_300_k_w_per_m_k": 0.158, "along_x_y_and_z_at_300_k_w_per_m_k": [0.175, 0.138, 0.16], "by_temperature_w_per_m_k": {"100 K": 0.145, "150 K": 0.153, "200 K": 0.156, "250 K": 0.157, "300 K": 0.158, "400 K": 0.159, "500 K": 0.159, "600 K": 0.159}}, "dielectric_response": {"method": "Perturbation theory in r²SCAN+rVV10 by our DFT code, on one shifted k-point, with the ions' part from the harmonic modes at Γ. One soft mode can dominate that part in a cell.", "known_error": "These weren't checked against measurements, and defect levels in a quenched cell's gap can inflate them. In 99 chalcogenide cells the electronic constant was a median 6% above that of a method in VASP, and the static one 9%. In this cell, the program warned that the k-points may be too few for this response.", "electronic_dielectric_constant": 14.5, "static_dielectric_constant": 31.9, "mean_born_charges_e": {"Ge": 2.9, "Sb": 1.89, "Se": -2.1}}, "run_times": ["r²SCAN+rVV10 relaxation, perturbation theory with a field and Allen–Feldman sums in our DFT code (98 atoms): 1,038 s on 16 vCPUs (AMD EPYC)."]}